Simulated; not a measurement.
{"series": "HfO2 with n Ce on cation sites, in a cell of 32 formula units, with the dopants in quasi-random arrangement 2, stress-free", "what_changes": "the number n", "about": "These values are gathered from the members' own records, and the series may have further members that aren't given here. A pair of members is compared in the methods that have both. The methods disagree on it if two put it in opposite orders, each by more than any stated margin, and it's otherwise too close to tell if one is within that margin. Signs are counted likewise. A percentage is null where the mean size is within the margin. Agreement between methods doesn't show that they're right.", "quantities": [{"quantity": "the monoclinic (P2₁/c) phase's energy over the polar phase's, in meV per formula unit", "methods_and_checks": ["DFT, from structures that the learned potential PET-MAD proposed. Each semilocal functional has its own relaxations, and any other method is a single point on those of r²SCAN+rVV10. The nearest checks against measurements follow, for r²SCAN+rVV10. The tetragonal phase's energy over the monoclinic's at 0 K, against the heats of that change in hot HfO2 and ZrO2: 28% too high on 2 values (mark 30%); the change is 98% off. This missed our marks. Whether the dopants with which one lab found a high remanent polarisation (Y, La, Sr, Ba, Nd, Sm and Er) favour polar over monoclinic HfO2, at 6.25%, more than those with a low one (Al, Ga, In, Mg, Co and Ni): 42 of 42 pairs go the right way. This met our marks. The order within either group wasn't tested. Which way HfO2's phases move with more Y, Sr, Ba, Mg or Ce, against experiment: 5 of 6 go the right way. This met our marks. The wrong one is Mg's."], "members": [{"member": "n = 0 (Hf32O64)", "r²SCAN+rVV10": -44.2, "r²SCAN": -61.7, "PBEsol": -60.8, "LDA": -49.6, "HSE06": -69.3, "RPA@r²SCAN": -45.1}, {"member": "n = 2 (Hf30Ce2O64)", "r²SCAN+rVV10": -28.7, "r²SCAN": -46.5, "PBEsol": -46.2, "LDA": -33.7, "HSE06": -56.2}, {"member": "n = 4 (Hf28Ce4O64)", "r²SCAN+rVV10": -9.9, "r²SCAN": -29.0, "PBEsol": -29.0, "LDA": -14.5, "HSE06": -42.6}], "agreement": {"margin": 2.0, "all methods": {"on_each_member's_sign": {"agree": 3, "disagree": 0}, "on_each_pair's_order": {"agree": 3, "disagree": 0}}, "r²SCAN against r²SCAN+rVV10": {"on_each_member's_sign": {"agree": 3, "disagree": 0}, "on_each_pair's_order": {"agree": 3, "disagree": 0}, "mean_difference": -18.1, "mean_absolute_difference_as_percent_of_the_mean_size": 65.7, "mean_absolute_difference_in_changes_between_members_as_percent_of_their_mean_size": 4.7}, "PBEsol against r²SCAN+rVV10": {"on_each_member's_sign": {"agree": 3, "disagree": 0}, "on_each_pair's_order": {"agree": 3, "disagree": 0}, "mean_difference": -17.7, "mean_absolute_difference_in_changes_between_members_as_percent_of_their_mean_size": 7.3}, "LDA against r²SCAN+rVV10": {"on_each_member's_sign": {"agree": 3, "disagree": 0}, "on_each_pair's_order": {"agree": 3, "disagree": 0}, "mean_difference": -5.0, "mean_absolute_difference_as_percent_of_the_mean_size": 18.1, "mean_absolute_difference_in_changes_between_members_as_percent_of_their_mean_size": 2.3}, "HSE06 against r²SCAN+rVV10": {"on_each_member's_sign": {"agree": 3, "disagree": 0}, "on_each_pair's_order": {"agree": 3, "disagree": 0}, "mean_difference": -28.4, "mean_absolute_difference_as_percent_of_the_mean_size": 103.0, "mean_absolute_difference_in_changes_between_members_as_percent_of_their_mean_size": 22.2}}}, {"quantity": "the tetragonal (P4₂/nmc) phase's energy over the polar phase's, in meV per formula unit", "methods_and_checks": ["DFT, from structures that the learned potential PET-MAD proposed. Each semilocal functional has its own relaxations, and any other method is a single point on those of r²SCAN+rVV10. The nearest checks against measurements follow, for r²SCAN+rVV10. The tetragonal phase's energy over the monoclinic's at 0 K, against the heats of that change in hot HfO2 and ZrO2: 28% too high on 2 values (mark 30%); the change is 98% off. This missed our marks. Whether the dopants with which one lab found a high remanent polarisation (Y, La, Sr, Ba, Nd, Sm and Er) favour polar over monoclinic HfO2, at 6.25%, more than those with a low one (Al, Ga, In, Mg, Co and Ni): 42 of 42 pairs go the right way. This met our marks. The order within either group wasn't tested. Which way HfO2's phases move with more Y, Sr, Ba, Mg or Ce, against experiment: 5 of 6 go the right way. This met our marks. The wrong one is Mg's."], "members": [{"member": "n = 0 (Hf32O64)", "r²SCAN+rVV10": 81.3, "r²SCAN": 82.7, "PBEsol": 75.3, "LDA": 68.3, "HSE06": 77.2, "RPA@r²SCAN": 74.4}, {"member": "n = 2 (Hf30Ce2O64)", "r²SCAN+rVV10": 70.6, "r²SCAN": 72.9, "PBEsol": 63.3, "LDA": 54.4, "HSE06": 66.7}, {"member": "n = 4 (Hf28Ce4O64)", "note": "Its own record lists a doubt. The cell that is listed as tetragonal is so only on average. It has distorted with the cell's own period, and only 39% of the Hf and Zr that could have eight bonds keep them. An undistorted tetragonal phase would lie higher.", "r²SCAN+rVV10": 47.1, "r²SCAN": 47.5, "PBEsol": 40.2, "LDA": 34.0, "HSE06": 46.3}], "agreement": {"margin": 2.0, "all methods": {"on_each_member's_sign": {"agree": 3, "disagree": 0}, "on_each_pair's_order": {"agree": 3, "disagree": 0}}, "r²SCAN against r²SCAN+rVV10": {"on_each_member's_sign": {"agree": 3, "disagree": 0}, "on_each_pair's_order": {"agree": 3, "disagree": 0}, "mean_difference": 1.37, "mean_absolute_difference_as_percent_of_the_mean_size": 2.1, "mean_absolute_difference_in_changes_between_members_as_percent_of_their_mean_size": 5.6}, "PBEsol against r²SCAN+rVV10": {"on_each_member's_sign": {"agree": 3, "disagree": 0}, "on_each_pair's_order": {"agree": 3, "disagree": 0}, "mean_difference": -6.73, "mean_absolute_difference_as_percent_of_the_mean_size": 10.2, "mean_absolute_difference_in_changes_between_members_as_percent_of_their_mean_size": 3.8}, "LDA against r²SCAN+rVV10": {"on_each_member's_sign": {"agree": 3, "disagree": 0}, "on_each_pair's_order": {"agree": 3, "disagree": 0}, "mean_difference": -14.1, "mean_absolute_difference_as_percent_of_the_mean_size": 21.3, "mean_absolute_difference_in_changes_between_members_as_percent_of_their_mean_size": 9.4}, "HSE06 against r²SCAN+rVV10": {"on_each_member's_sign": {"agree": 3, "disagree": 0}, "on_each_pair's_order": {"agree": 3, "disagree": 0}, "mean_difference": -2.93, "mean_absolute_difference_as_percent_of_the_mean_size": 4.4, "mean_absolute_difference_in_changes_between_members_as_percent_of_their_mean_size": 9.6}}}, {"quantity": "the polar phase's gap, in eV", "methods_and_checks": ["DFT, from structures that the learned potential PET-MAD proposed. Each semilocal functional has its own relaxations, and any other method is a single point on those of r²SCAN+rVV10. The gap counts a defect's level. The nearest checks against measurements follow. The HSE06 gap, against a film of Hf0.5Zr0.5O2: 6% too high on 1 value (mark 10%). This met our marks."], "members": [{"member": "n = 0 (Hf32O64)", "r²SCAN+rVV10": 4.98, "r²SCAN": 4.98, "PBEsol": 4.38, "LDA": 4.37, "HSE06": 6.14, "G₀W₀@r²SCAN": 6.47}, {"member": "n = 2 (Hf30Ce2O64)", "r²SCAN+rVV10": 2.36, "r²SCAN": 2.31, "PBEsol": 2.06, "LDA": 2.12, "HSE06": 3.96}, {"member": "n = 4 (Hf28Ce4O64)", "r²SCAN+rVV10": 2.31, "r²SCAN": 2.27, "PBEsol": 2.02, "LDA": 2.08, "HSE06": 3.9}], "agreement": {"margin": 0.03, "all methods": {"on_each_member's_sign": {"agree": 3, "disagree": 0}, "on_each_pair's_order": {"agree": 3, "disagree": 0}}, "r²SCAN against r²SCAN+rVV10": {"on_each_member's_sign": {"agree": 3, "disagree": 0}, "on_each_pair's_order": {"agree": 3, "disagree": 0}, "mean_difference": -0.03, "mean_absolute_difference_as_percent_of_the_mean_size": 0.9, "mean_absolute_difference_in_changes_between_members_as_percent_of_their_mean_size": 1.9}, "PBEsol against r²SCAN+rVV10": {"on_each_member's_sign": {"agree": 3, "disagree": 0}, "on_each_pair's_order": {"agree": 3, "disagree": 0}, "mean_difference": -0.397, "mean_absolute_difference_as_percent_of_the_mean_size": 12.3, "mean_absolute_difference_in_changes_between_members_as_percent_of_their_mean_size": 11.6}, "LDA against r²SCAN+rVV10": {"on_each_member's_sign": {"agree": 3, "disagree": 0}, "on_each_pair's_order": {"agree": 3, "disagree": 0}, "mean_difference": -0.36, "mean_absolute_difference_as_percent_of_the_mean_size": 11.2, "mean_absolute_difference_in_changes_between_members_as_percent_of_their_mean_size": 14.2}, "HSE06 against r²SCAN+rVV10": {"on_each_member's_sign": {"agree": 3, "disagree": 0}, "on_each_pair's_order": {"agree": 3, "disagree": 0}, "mean_difference": 1.45, "mean_absolute_difference_as_percent_of_the_mean_size": 45.1, "mean_absolute_difference_in_changes_between_members_as_percent_of_their_mean_size": 16.5}}}, {"quantity": "the barrier to uniform reversal by the tetragonal structure, in meV per formula unit", "methods_and_checks": ["DFT, from structures that the learned potential PET-MAD proposed. Each semilocal functional has its own relaxations, and any other method is a single point on those of r²SCAN+rVV10. A barrier is its top over the starting state, so it leaves out the larger climb from any lower structure on the way. Barriers have no measured values. The nearest checks against measurements follow, for r²SCAN+rVV10. The steepest slope of a uniform reversal's energy against its polarisation, on the route where it's least, against the coercive fields along c of (111) HfO2 films with Ce, Y or Zr: 7.7 times as large on 5 values (mark 50%). This missed our marks. Films switch by nuclei and moving walls."], "members": [{"member": "n = 0 (Hf32O64)", "r²SCAN+rVV10": 85.6, "r²SCAN": 84.6, "PBEsol": 79.8, "LDA": 78.9, "HSE06": 80.2, "RPA@r²SCAN": 83.9}, {"member": "n = 2 (Hf30Ce2O64)", "r²SCAN+rVV10": 74.3, "r²SCAN": 74.3, "PBEsol": 67.5, "LDA": 64.7, "HSE06": 69.2}, {"member": "n = 4 (Hf28Ce4O64)", "r²SCAN+rVV10": 57.6, "r²SCAN": 58.4, "PBEsol": 50.4, "LDA": 45.7, "HSE06": 53.8}], "agreement": {"margin": 2.0, "all methods": {"on_each_member's_sign": {"agree": 3, "disagree": 0}, "on_each_pair's_order": {"agree": 3, "disagree": 0}}, "r²SCAN against r²SCAN+rVV10": {"on_each_member's_sign": {"agree": 3, "disagree": 0}, "on_each_pair's_order": {"agree": 3, "disagree": 0}, "mean_difference": -0.0667, "mean_absolute_difference_as_percent_of_the_mean_size": 0.8, "mean_absolute_difference_in_changes_between_members_as_percent_of_their_mean_size": 6.4}, "PBEsol against r²SCAN+rVV10": {"on_each_member's_sign": {"agree": 3, "disagree": 0}, "on_each_pair's_order": {"agree": 3, "disagree": 0}, "mean_difference": -6.6, "mean_absolute_difference_as_percent_of_the_mean_size": 9.1, "mean_absolute_difference_in_changes_between_members_as_percent_of_their_mean_size": 5.0}, "LDA against r²SCAN+rVV10": {"on_each_member's_sign": {"agree": 3, "disagree": 0}, "on_each_pair's_order": {"agree": 3, "disagree": 0}, "mean_difference": -9.4, "mean_absolute_difference_as_percent_of_the_mean_size": 13.0, "mean_absolute_difference_in_changes_between_members_as_percent_of_their_mean_size": 18.6}, "HSE06 against r²SCAN+rVV10": {"on_each_member's_sign": {"agree": 3, "disagree": 0}, "on_each_pair's_order": {"agree": 3, "disagree": 0}, "mean_difference": -4.77, "mean_absolute_difference_as_percent_of_the_mean_size": 6.6, "mean_absolute_difference_in_changes_between_members_as_percent_of_their_mean_size": 5.7}}}, {"quantity": "the barrier to uniform reversal across the cation planes, in meV per formula unit", "methods_and_checks": ["DFT, from structures that the learned potential PET-MAD proposed. Each semilocal functional has its own relaxations, and any other method is a single point on those of r²SCAN+rVV10. A barrier is its top over the starting state, so it leaves out the larger climb from any lower structure on the way. Barriers have no measured values. The nearest checks against measurements follow, for r²SCAN+rVV10. The steepest slope of a uniform reversal's energy against its polarisation, on the route where it's least, against the coercive fields along c of (111) HfO2 films with Ce, Y or Zr: 7.7 times as large on 5 values (mark 50%). This missed our marks. Films switch by nuclei and moving walls."], "members": [{"member": "n = 0 (Hf32O64)", "r²SCAN+rVV10": 167.7, "r²SCAN": 182.0, "PBEsol": 170.5, "LDA": 166.2, "HSE06": 200.1, "RPA@r²SCAN": 180.2}, {"member": "n = 2 (Hf30Ce2O64)", "r²SCAN+rVV10": 164.0, "r²SCAN": 177.4, "PBEsol": 166.8, "LDA": 163.7, "HSE06": 194.9}, {"member": "n = 4 (Hf28Ce4O64)", "r²SCAN+rVV10": 156.0, "r²SCAN": 168.2, "PBEsol": 157.6, "LDA": 154.6, "HSE06": 185.5}], "agreement": {"margin": 2.0, "all methods": {"on_each_member's_sign": {"agree": 3, "disagree": 0}, "on_each_pair's_order": {"agree": 3, "disagree": 0}}, "r²SCAN against r²SCAN+rVV10": {"on_each_member's_sign": {"agree": 3, "disagree": 0}, "on_each_pair's_order": {"agree": 3, "disagree": 0}, "mean_difference": 13.3, "mean_absolute_difference_as_percent_of_the_mean_size": 8.2, "mean_absolute_difference_in_changes_between_members_as_percent_of_their_mean_size": 17.9}, "PBEsol against r²SCAN+rVV10": {"on_each_member's_sign": {"agree": 3, "disagree": 0}, "on_each_pair's_order": {"agree": 3, "disagree": 0}, "mean_difference": 2.4, "mean_absolute_difference_as_percent_of_the_mean_size": 1.5, "mean_absolute_difference_in_changes_between_members_as_percent_of_their_mean_size": 10.3}, "LDA against r²SCAN+rVV10": {"on_each_member's_sign": {"agree": 3, "disagree": 0}, "on_each_pair's_order": {"agree": 3, "disagree": 0}, "mean_difference": -1.07, "mean_absolute_difference_as_percent_of_the_mean_size": 0.7, "mean_absolute_difference_in_changes_between_members_as_percent_of_their_mean_size": 10.3}, "HSE06 against r²SCAN+rVV10": {"on_each_member's_sign": {"agree": 3, "disagree": 0}, "on_each_pair's_order": {"agree": 3, "disagree": 0}, "mean_difference": 30.9, "mean_absolute_difference_as_percent_of_the_mean_size": 19.0, "mean_absolute_difference_in_changes_between_members_as_percent_of_their_mean_size": 24.8}}}, {"quantity": "the barrier on the lowest free path found, in meV per formula unit", "methods_and_checks": ["DFT, from structures that the learned potential PET-MAD proposed. Each semilocal functional has its own relaxations, and any other method is a single point on those of r²SCAN+rVV10. A barrier is its top over the starting state, so it leaves out the larger climb from any lower structure on the way. On a free path the rows of atoms needn't reverse in step, so its barrier depends on the cell's size. The main method is r²SCAN+rVV10. The other methods have only the saddle that is highest in the main one. Barriers have no measured values. The nearest checks against measurements follow, for r²SCAN+rVV10. The steepest slope of a uniform reversal's energy against its polarisation, on the route where it's least, against the coercive fields along c of (111) HfO2 films with Ce, Y or Zr: 7.7 times as large on 5 values (mark 50%). This missed our marks. Films switch by nuclei and moving walls."], "members": [{"member": "n = 0 (Hf32O64)", "r²SCAN+rVV10": 60.9, "r²SCAN": 65.4, "PBEsol": 60.0, "LDA": 59.7}, {"member": "n = 2 (Hf30Ce2O64)", "r²SCAN+rVV10": 53.9, "r²SCAN": 58.5, "PBEsol": 53.5, "LDA": 52.4}, {"member": "n = 4 (Hf28Ce4O64)", "r²SCAN+rVV10": 51.3, "r²SCAN": 51.5, "PBEsol": 44.2, "LDA": 39.1}]}, {"quantity": "the polarisation that reverses by the tetragonal structure, in μC/cm²", "methods_and_checks": ["DFT, from structures that the learned potential PET-MAD proposed. Each semilocal functional has its own relaxations, and any other method is a single point on those of r²SCAN+rVV10. The nearest checks against measurements follow, for r²SCAN+rVV10. The polarisation by the tetragonal route, against spontaneous ones inferred from Y-doped HfO2 films: 12% off on 3 values (mark 20%). This met our marks. That polarisation, against √3 times the remanent one of (111) HfO2 films with Ce, Y or Zr: 2.1 times as large on 5 values (mark 20%); the changes are 46% off; 2 of 2 go the right way. This missed our marks. A remanent value counts only the part of a film that is polar and switches."], "members": [{"member": "n = 0 (Hf32O64)", "r²SCAN+rVV10": 53.9, "r²SCAN": 52.2, "PBEsol": 54.4, "LDA": 56.9}, {"member": "n = 2 (Hf30Ce2O64)", "r²SCAN+rVV10": 51.8, "r²SCAN": 49.7, "PBEsol": 51.8, "LDA": 54.1}, {"member": "n = 4 (Hf28Ce4O64)", "r²SCAN+rVV10": 49.2, "r²SCAN": 47.1, "PBEsol": 49.0, "LDA": 51.0}], "agreement": {"margin": 0.3, "all methods": {"on_each_member's_sign": {"agree": 3, "disagree": 0}, "on_each_pair's_order": {"agree": 3, "disagree": 0}}, "r²SCAN against r²SCAN+rVV10": {"on_each_member's_sign": {"agree": 3, "disagree": 0}, "on_each_pair's_order": {"agree": 3, "disagree": 0}, "mean_difference": -1.97, "mean_absolute_difference_as_percent_of_the_mean_size": 3.8, "mean_absolute_difference_in_changes_between_members_as_percent_of_their_mean_size": 8.5}, "PBEsol against r²SCAN+rVV10": {"on_each_member's_sign": {"agree": 3, "disagree": 0}, "on_each_pair's_order": {"agree": 3, "disagree": 0}, "mean_difference": 0.1, "mean_absolute_difference_as_percent_of_the_mean_size": 0.5, "mean_absolute_difference_in_changes_between_members_as_percent_of_their_mean_size": 14.9}, "LDA against r²SCAN+rVV10": {"on_each_member's_sign": {"agree": 3, "disagree": 0}, "on_each_pair's_order": {"agree": 3, "disagree": 0}, "mean_difference": 2.37, "mean_absolute_difference_as_percent_of_the_mean_size": 4.6, "mean_absolute_difference_in_changes_between_members_as_percent_of_their_mean_size": 25.5}}}, {"quantity": "the polarisation that reverses across the cation planes, in μC/cm²", "methods_and_checks": ["DFT, from structures that the learned potential PET-MAD proposed. Each semilocal functional has its own relaxations, and any other method is a single point on those of r²SCAN+rVV10. The nearest checks against measurements follow, for r²SCAN+rVV10. The polarisation by the tetragonal route, against spontaneous ones inferred from Y-doped HfO2 films: 12% off on 3 values (mark 20%). This met our marks. That polarisation, against √3 times the remanent one of (111) HfO2 films with Ce, Y or Zr: 2.1 times as large on 5 values (mark 20%); the changes are 46% off; 2 of 2 go the right way. This missed our marks. A remanent value counts only the part of a film that is polar and switches."], "members": [{"member": "n = 0 (Hf32O64)", "r²SCAN+rVV10": 68.2, "r²SCAN": 69.3, "PBEsol": 67.7, "LDA": 67.4}, {"member": "n = 2 (Hf30Ce2O64)", "r²SCAN+rVV10": 69.1, "r²SCAN": 70.6, "PBEsol": 69.2, "LDA": 69.0}, {"member": "n = 4 (Hf28Ce4O64)", "r²SCAN+rVV10": 70.3, "r²SCAN": 71.8, "PBEsol": 70.7, "LDA": 70.6}], "agreement": {"margin": 0.3, "all methods": {"on_each_member's_sign": {"agree": 3, "disagree": 0}, "on_each_pair's_order": {"agree": 3, "disagree": 0}}, "r²SCAN against r²SCAN+rVV10": {"on_each_member's_sign": {"agree": 3, "disagree": 0}, "on_each_pair's_order": {"agree": 3, "disagree": 0}, "mean_difference": 1.37, "mean_absolute_difference_as_percent_of_the_mean_size": 2.0, "mean_absolute_difference_in_changes_between_members_as_percent_of_their_mean_size": 19.0}, "PBEsol against r²SCAN+rVV10": {"on_each_member's_sign": {"agree": 3, "disagree": 0}, "on_each_pair's_order": {"agree": 3, "disagree": 0}, "mean_difference": 0.0, "mean_absolute_difference_as_percent_of_the_mean_size": 0.5, "mean_absolute_difference_in_changes_between_members_as_percent_of_their_mean_size": 42.9}, "LDA against r²SCAN+rVV10": {"on_each_member's_sign": {"agree": 3, "disagree": 0}, "on_each_pair's_order": {"agree": 3, "disagree": 0}, "mean_difference": -0.2, "mean_absolute_difference_as_percent_of_the_mean_size": 0.6, "mean_absolute_difference_in_changes_between_members_as_percent_of_their_mean_size": 52.4}}}]}